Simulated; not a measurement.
{"formula": "ZrNi4Zn", "space_group": "F-43m", "property": "surface energy and work function", "of": {"face": "(1 1 1)", "terminations": ["Zn, with Ni at 0.47 Å beneath it as cut", "3 Ni, with Zr at 1.46 Å beneath it as cut"]}, "method": {"name": "r²SCAN on a slab", "program": "dft", "known_error": "In our r²SCAN tests, work functions were 0.2 eV too low on average and up to 0.7 (37 faces of 16 crystals), and five elements' mean surface energies within 21% of measurement; compounds' are untested."}, "notes": ["The slab has no spin, so any moment that Ni would take up at the face is left out.", "The surface stress is rough: in our test on one face of a metal, it went from 0.8 to 1.9 N/m with the mesh and the thickness.", "The cut breaks 30.8 Ni–Zn (2.78 Å), 15.4 Ni–Ni (2.35 Å), 15.4 Zr–Ni (2.78 Å) and 5.1 Zr–Zn (2.91 Å) bonds per nm², for the two new faces together.", "The slab's two sides differ, so its energy and stress are their means, and any pair of numbers is in the order of the terminations.", "The slab is bare and stoichiometric. A learned potential (PET-OMat) chose its cut and starting positions, from which r²SCAN relaxed it, with its middle held. A reconstruction may have been missed, and no other thickness was tried."], "structure": {"cell": {"a": 6.711}, "sites": [["Zr", "4a", 0, 0, 0], ["Ni", "16e", 0.6241, 0.6241, 0.6241], ["Zn", "4c", 0.25, 0.25, 0.25]], "relaxed_in": "r²SCAN", "starting_structure": "a calculated one from the Materials Project", "slab": {"atoms": 24, "thickness_A": 15.5, "surface_cell": {"a": 4.75, "b": 4.75, "gamma": 120.0}}}, "values": {"mean_surface_energy_J_per_m2": 2.14, "work_function_eV": [4.73, 4.91], "mean_tensile_surface_stress_averaged_over_directions_N_per_m": 1.3, "outer_atoms_move_out_from_slab_middle_A": [{"Zn": -0.19}, {"Ni": -0.1}]}, "ground_state": {"method": "r²SCAN", "program": "dft", "energy_above_hull_meV_per_atom": 0, "magnetic_order": "none"}, "notes_on_the_results": {"notes": ["Another cut of this face gives 2.22 J/m², as the mean of its two sides."]}, "run_times": {"this_property": ["The learned potential PET-OMat, first guess at the structure, which DFT may not use (6 atoms): 10 s on 4 vCPUs (AMD EPYC).", "The learned potential PET-OMat, screening and relaxations of candidate slabs, 3 runs (at most 112 atoms): from 41 s (1 face) to 3.9 min (7 faces) on 16 vCPUs (AMD EPYC), summing to 6.1 min.", "r²SCAN relaxation in a fixed cell, 6 runs (cell with vacuum): from 22 s (24 atoms, 64 k-points, 5 steps) to 1.9 min (48 atoms, 40 k-points, 4 steps) on 16 vCPUs (AMD EPYC), summing to 6.0 min.", "r²SCAN single point, 8 runs: from 23 s (24 atoms, 144 k-points, cell with vacuum) to 2.1 min (60 atoms, 81 k-points, cell with vacuum) on 16 vCPUs (AMD EPYC), summing to 9.3 min.", "r²SCAN single point, 3 runs (6 atoms): from 60 s (2,448 k-points) to 2.4 min (3,024 k-points) on 4 vCPUs (AMD EPYC), summing to 4.7 min.", "Together these used 6.0 vCPU-hours.", "These runs were for 6 cuts of its faces together."]}}